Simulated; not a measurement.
{"formula": "Ti2GeSi", "space_group": "P2_1/m", "property": "dilute substitutional solute", "of": {"solute": "Y"}, "method": {"name": "r²SCAN supercell, relaxed in a fixed cell and corrected for its strain", "program": "dft", "known_error": "In pure non-magnetic metals, plain r²SCAN missed 22 measured heats of solution by 0.13 eV on average and up to 0.5, 32 changes of volume by 0.6 Å³ and up to 3.8, with transition metals' the worst, and 18 bindings with a vacancy by 0.07 eV and up to 0.2, and all three heats at saturation were 0.3 to 0.7 eV too high; no compound was checked."}, "notes": ["One atom of Y took the place of one of Ti or Ge or Si in a supercell of 64 atoms that repeats every 10.1 Å, and the atoms were relaxed in the fixed cell. Each of four unlike sites was calculated.", "No site between the atoms was calculated. Each relaxation kept its starting symmetry, so a lower form with less would have been missed. Zero-point motion and the entropy of vibrations are left out.", "An element's sites are numbered in the order in which the structure lists them."], "values": {"replaces": "Ti", "site": ["Ti", "2e", 0.3637, 0.25, 0.6872], "heat_of_solution_from_its_element_eV": -0.56, "chemical_potential_of_the_replaced_atom_for_that_heat_from_its_element_eV": -1.33, "heat_of_solution_at_saturation_eV": 1.51, "change_of_volume_Å3_per_solute_atom": 13.2}, "structure": {"cell": {"a": 5.04, "b": 3.675, "c": 6.623, "beta": 90.23}, "sites": [["Ti", "2e", 0.126, 0.25, 0.1672], ["Ti", "2e", 0.3637, 0.25, 0.6872], ["Ge", "2e", 0.8379, 0.25, 0.5505], ["Si", "2e", 0.6421, 0.25, 0.043]], "relaxed_in": "r²SCAN", "starting_structure": "an ordered model of a disordered alloy, made by putting other elements into a structure from the Materials Project or the Crystallography Open Database and relaxing it with the learned potential PET-OMat"}, "ground_state": {"method": "r²SCAN", "program": "dft", "energy_above_hull_meV_per_atom": 15, "magnetic_order": "none"}, "notes_on_the_results": {"notes": ["Its heat of solution on Ti2 is −0.56 eV, counted from hcp Y (space group P6_3/mmc, ferromagnetic in r²SCAN, unlike the real metal; the moments lower it by about 40 meV per atom), so dissolving it gives off heat. That is for the growth of the host that favours the solute most, with a chemical potential, counted from the element at 0 K, of −1.33 eV for Ti, in equilibrium with elemental Ge and solid TiSi from the Materials Project. It would be −0.51 eV on Ti1, 3.71 eV on Ge and 4.36 eV on Si, in the growth that favours each. At saturation the heat on Ti2 is 1.51 eV, with chemical potentials, counted from the elements at 0 K, of −2.06 eV for Y and −1.33 eV for Ti, in equilibrium with solid Ti₅Ge₄ from the Materials Project, solid TiSi from the Materials Project and solid Y₃Ge₅ from the Materials Project. The higher that is, the less dissolves.", "Relaxing moves the nearest atoms: 4 Ge by 0.05 to 0.15 Å outwards; 3 Si by 0.08 Å outwards on average. By the cell's stress and the host's bulk modulus, each atom of Y would swell the crystal by 13.2 Å³, or 86% of a mean atom's volume. For the fixed cell's strain, 0.05 eV has been taken off its energy there. For so large a misfit, larger cells changed the heats by up to 0.2 eV in our tests. No moment was put on the solute."]}, "run_times": {"this_property": ["Choice of a supercell: 3 s on 16 vCPUs (AMD EPYC).", "r²SCAN single point, 11 runs: from 10 s (8 atoms, 1,152 k-points) to 3.4 min (64 atoms, 144 k-points) on 16 vCPUs (AMD EPYC), summing to 19 min.", "r²SCAN relaxation in a fixed cell, 8 runs (64 atoms, 18 k-points): from 50 s (4 steps) to 1.8 min (9 steps) on 16 vCPUs (AMD EPYC), summing to 8.7 min.", "Together these used 7.3 vCPU-hours.", "Its runs, timed or not, include those on the perfect crystal, but not any shared ones behind its elements' energies and its competing phases."]}}